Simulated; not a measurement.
{"formula": "YNbO4", "space_group": "C2/m", "property": "point defect", "of": {"defect": "O vacancy", "site": ["O", "4i", 0.1329, 0, 0.9693]}, "method": {"name": "DD-RSH-CAM supercell at one k-point, with the atoms held where r²SCAN left them after a search in PBEsol, and corrected for its size", "program": "VASP 6.6.1, with our DFT code for the band gap and the permittivities, and pydefect 0.10.1 for the correction", "known_error": "Seven anion vacancies' levels were 0.2 eV from measured ones on average."}, "notes": ["VASP then ran DD-RSH-CAM on three of the defect's structures and on the perfect cell, with the atoms held. Those are the states that were stable in r²SCAN or might become so, and the hybrid hasn't tested any other charge. The valence-band top is the perfect cell's highest level, moved by r²SCAN's step from its k-point to the true top, and the gap of 6.4 eV is DD-RSH-CAM's by our DFT code. DD-RSH-CAM's share of exact exchange falls from 100% at short range to 25% at long range, which is the inverse of the crystal's electronic permittivity, and is half way between at 0.4 Å. Where a band edge is made of d levels whose shell isn't full, DD-RSH-CAM's gap can be far too wide: by 1 to 3 eV in the monoxides from MnO to NiO (Liu et al., 2020, J. Phys.: Condens. Matter 32, 015502). In our tests it is 0.7 eV too wide in TiO₂, whose shell is empty, and in LiCoO₂, whose cobalt has no moment, it is 6.5 eV where HSE06 gives 4.2.", "Each charge's spin was chosen at a k-point that splits degenerate levels, and in PBEsol unless another came close there, so a higher one may be the true one.", "The remaining notes are on the crystal's structure and ground state.", "In a wide-gap oxide of Ti, V, Nb, Ta, Mo or W, the gap in r²SCAN is typically 0 to 15% below the measured edge of absorption, by our tests."], "caution": "Some of these results are doubtful; see the notes after them.", "values": {"host_band_gap_eV": 6.36, "stable_charges": [2, 0], "further_charges_may_be_stable": true, "transition_levels": [{"charges": "+2/0", "above_valence_band_eV": 5.07, "below_conduction_band_eV": 1.3}]}, "structure": {"cell": {"a": 13.476, "b": 3.975, "c": 7.14, "beta": 106.32}, "sites": [["Y", "4i", 0.1956, 0, 0.2866], ["Nb", "4i", 0.0974, 0, 0.7049], ["O", "4i", 0.0486, 0, 0.3682], ["O", "4i", 0.1329, 0, 0.9693], ["O", "4i", 0.2398, 0, 0.6391], ["O", "4i", 0.3778, 0, 0.3107]], "relaxed_in": "r²SCAN", "starting_structure": "a calculated one from the Open Quantum Materials Database"}, "ground_state": {"method": "r²SCAN", "program": "our DFT code", "energy_above_hull_meV_per_atom": 116, "magnetic_order": "none"}, "notes_on_the_results": {"notes": ["By its imaginary polar vibration the perfect crystal would distort at 0 K, and these numbers are for the undistorted form.", "Charges from +2 to 0 were calculated, in a supercell of 72 atoms whose images lie 10.2 Å apart. There, at one mean-value k-point, away from Γ, VASP relaxed nine defect structures with PBEsol, and then, with r²SCAN, the best at each charge that the defect held. A relaxation stops, often at its first step in the second functional, once it is predicted to gain under 4 meV more in the first or 8 meV in the second, and that gain is counted. One that runs out of steps may have up to 50 meV left. The size correction (after Kumagai and Oba) uses a static permittivity taken as 12 to over 200 by axis. In our DFT code's perturbation theory with r²SCAN a polar vibration is imaginary, at 29i cm⁻¹, so the crystal has no static permittivity of its own, and that vibration is taken as real and very soft. Of three sites it is on the one that is lowest at a charge of +2, by 0.07 and 1.12 eV in PBEsol. Its other charges were started only there, and on another site its levels may differ. Of the four sites that O has, only three were calculated.", "As the Fermi level rises through the gap, the defect's charge goes from +2 to 0. (+2/0) lies 5.07 eV above the valence-band top and 1.30 eV below the conduction-band bottom. It takes more than one electron at once (negative U), and there the charge +1 lies 0.17 eV higher. No negative state was found to be stable in the gap.", "Counting from the valence-band top, the study from r²SCAN's energies, in HSE06's gap of 4.9 eV, has (+2/+1) at 4.05 eV; (+1/0) at 4.07 eV. That puts (+2/+1) 0.82 eV and (+1/0) 0.80 eV below HSE06's conduction-band bottom.", "At a charge of +2, its nearest Nb (at first 1.81 Å away) moves about 0.45 Å outwards, and its nearest Y (at first 2.18 Å away) moves about 0.15 Å outwards. At a charge of 0, with two unpaired electrons and 76% of the atoms' spin on one Nb, its nearest Nb (at first 1.81 Å away) moves about 0.05 Å outwards, and its nearest Y (at first 2.18 Å away) moves by under 0.05 Å on average.", "At a charge of 0, DD-RSH-CAM leaves a force of 1.1 eV/Å, net of any in the perfect cell, on an atom, so that state might gain up to some tenths of an eV by relaxing.", "No run was made at a negative charge, since the search stops where PBEsol shows no level of the defect's own for more electrons, so such a state isn't ruled out.", "The remaining notes are on the crystal's structure and ground state.", "The crystal lies 116 meV per atom above another structure of this formula, a measured one (COD 1530910) in space group C2/c."]}, "run_times": {"this_property": ["Our DFT code, r²SCAN DFPT permittivity and Born charges with their ground state (12 atoms, 60 k-points, further k-points of its own for the field's response): 16 s on 16 vCPUs (Intel Xeon).", "Our DFT code, RPA@r²SCAN dielectric matrix at one q-point with its ground state (12 atoms, 4 k-points, 766 empty bands, 150 eV screening cutoff): 19 s on 16 vCPUs (Intel Xeon).", "Our DFT code, DD-RSH-CAM single point (12 atoms, 36 k-points): 34 s on 16 vCPUs (Intel Xeon).", "Our DFT code, DD-RSH-CAM's screened stand-in single point with band energies (12 atoms, 36 k-points, bands at 2 k-points): 44 s on 16 vCPUs (Intel Xeon).", "Our DFT code, r²SCAN single point (12 atoms, 60 k-points): 14 s on 4 vCPUs (Intel Xeon).", "Our DFT code, HSE06 single point with band energies (12 atoms, 36 k-points, bands at 2 k-points): 21 s on 16 vCPUs (AMD EPYC).", "Our DFT code, r²SCAN single point with band energies (12 atoms, 108 k-points, bands at 4 k-points): 11 s on 4 vCPUs (Intel Xeon).", "Our DFT code, r²SCAN DFPT Γ-point phonons, permittivity and Born charges with their ground state (12 atoms, 60 k-points, further k-points of its own for the field's response): 20 s on 16 vCPUs (AMD EPYC).", "pydefect, finite-size charge corrections, 10 runs: 3 to 5 s each on 4 vCPUs, summing to 38 s.", "Its runs, timed or not, include those on the perfect crystal, and the semilocal search for the defect's structures."]}}